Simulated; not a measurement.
{"formula": "Li2CoW2O8", "space_group": "P-1", "property": "Bader charges", "method": {"name": "r²SCAN+U (U = 2.3 eV on Co and 3 eV on W), with Bader's analysis of the density", "program": "our DFT code", "known_error": "In our tests on over 100 crystals, our DFT code's and VASP's mean charges of an element differed by 0.01 e in the median, and by about 0.3 e at most, in perchlorates, where our DFT code's match a calculation with all the electrons."}, "notes": ["Sites are numbered by element in the order of the structure's list, and are given only where an element's atoms differ by 0.05 e or more.", "A Bader charge is not an oxidation state: in a salt it's usually smaller, and in an alloy it also counts how the atoms share the space.", "Our own script averages the atoms' charges, and gives any maximum of the density on a bond between two like atoms of a non-metal or metalloid to those atoms.", "The values leave out spin–orbit coupling.", "The remaining notes are on the crystal's structure and ground state.", "In our tests on oxides, the gap in r²SCAN with a U missed measured ones by 0.5 eV on average, and was about as often too wide as too narrow.", "r²SCAN+U can choose the wrong magnetic order, or give one to a crystal that really has none."], "values": {"mean_charges_e": {"Li": 0.91, "Co": 1.49, "W": 3.15, "O": -1.2}, "charges_of_unlike_sites_e": {"O1": -1.12, "O2": -1.26, "O3": -1.22, "O4": -1.19}, "mean_basin_volumes_Å3": {"Li": 2.9, "Co": 9.1, "W": 8.9, "O": 12.9}}, "structure": {"cell": {"a": 4.924, "b": 5.623, "c": 5.865, "alpha": 108.88, "beta": 91.54, "gamma": 115.61}, "sites": [["Li", "2i", 0.4692, 0.9301, 0.2549], ["Co", "1a", 0, 0, 0], ["W", "2i", 0.2366, 0.4657, 0.6658], ["O", "2i", 0.0137, 0.7522, 0.1922], ["O", "2i", 0.0507, 0.7215, 0.6663], ["O", "2i", 0.4571, 0.2769, 0.5432], ["O", "2i", 0.4697, 0.2414, 0.0781]], "relaxed_in": "r²SCAN+U (U = 2.3 eV on Co and 3 eV on W)", "starting_structure": "a measured one from the Crystallography Open Database"}, "ground_state": {"method": "r²SCAN+U", "program": "our DFT code", "energy_above_hull_meV_per_atom": 0, "magnetic_order": "antiferromagnetic"}, "run_times": {"this_property": ["Our DFT code, r²SCAN+U single point with Bader charges (26 atoms, 168 k-points, spin-polarised): 72 s on 16 vCPUs (AMD EPYC)."]}}